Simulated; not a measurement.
{"formula": "WCl4", "space_group": "P-1", "property": "relaxed structure and formation energy", "method": {"name": "r²SCAN+U+rVV10 (U = 3 eV on W)", "program": "dft", "known_error": "On oxides and halides with a U in our tests, it missed measured formation enthalpies by 0.03 eV per atom and volumes by 2% on average. Its competing phases and elements may have used one too. Put on one zero, their energies agreed within 0.13 meV per atom in nine of ten, but about one magnetic run in fifty ended in another state."}, "notes": ["A learned potential took the relaxation's first steps, and DFT finished it. No distortion of lower symmetry was looked for, except any that an order of spins or orbitals brings, so the crystal may be unstable against one.", "The values with spin–orbit coupling rest on a further run, with no atom moved and the spins started along c. All the others leave it out.", "The hull is built from a list of measured and predicted phases of these elements, in the same method. Most of those were relaxed by a learned potential and then loosely by DFT, which in a few left the potential's cell as it was.", "The energies of the metals with a U, and of O₂, F₂ and Cl₂, each have a shift that is fitted to measured formation enthalpies.", "A label such as Cl1 counts that element's sites, in the structure's order.", "The formation energy is relative to W's fitted energy and Cl₂'s fitted energy.", "Its gap is called direct or indirect in the zone of the magnetic cell, which is twice as large as the crystal's primitive cell and folds its bands.", "The formation energy isn't corrected for spin–orbit coupling.", "The magnetic orders were compared without spin–orbit coupling, which is strong on W, and can change which is lowest.", "r²SCAN+U+rVV10 can choose the wrong magnetic order, or give one to a crystal that really has none.", "With a U, an order of the d orbitals can distort a crystal far more than it really does."], "caution": "Some of these results are doubtful; see the notes after them.", "structure": {"cell": {"a": 6.724, "b": 6.839, "c": 6.901, "alpha": 104.88, "beta": 106.7, "gamma": 115.57}, "sites": [["W", "2i", 0.2459, 0.2465, 0.0004], ["Cl", "2i", 0.0221, 0.7996, 0.8192], ["Cl", "2i", 0.0363, 0.7713, 0.3012], ["Cl", "2i", 0.4701, 0.7349, 0.6989], ["Cl", "2i", 0.4792, 0.6938, 0.1745]], "relaxed_in": "r²SCAN+U+rVV10 (U = 3 eV on W)", "before_relaxation": {"source": "a calculated one from the Materials Project", "space_group": "C2/m", "cell": {"a": 12.186, "b": 6.467, "c": 8.289, "beta": 130.82}, "sites": [["W", "4g", 0, 0.2036, 0], ["Cl", "4i", 0.212, 0, 0.1833], ["Cl", "4i", 0.3233, 0, 0.8472], ["Cl", "8j", 0.0216, 0.2383, 0.295]]}}, "values": {"formation_energy_eV_per_atom": -0.977, "energy_above_hull_meV_per_atom": 31, "band_gap_eV": 1.15, "gap_is_direct": false, "least_direct_gap_eV": 1.17, "density_g_per_cm3": 4.39, "volume_Å3_per_atom": 24.61, "magnetic_order": "antiferromagnetic", "kind_of_order_is_decided_in_this_method": true, "net_moment_μB_per_formula_unit": 0.0, "band_gap_with_spin_orbit_eV": 1.19, "dimensions_of_bonding": 1, "is_polar": false, "nearest_neighbours_Å": {"W–Cl": 2.31}, "neighbours": {"W": "6 Cl (2 at 2.31, 2 at 2.43 and 2 at 2.48 Å) [WCl₆ octahedron, angles 83 to 95°]", "Cl1": "2 W at 2.43 and 2.48 Å (93° apart)", "Cl2": "1 W at 2.31 Å", "Cl3": "1 W at 2.31 Å", "Cl4": "2 W at 2.43 and 2.48 Å (97° apart)"}, "shortest_distances_of_other_pairs_Å": {"W–W": 3.56}, "lowest_mixture_of_other_formulas": [{"formula": "WCl5", "space_group": "P-1", "share_of_atoms": 0.6, "formation_energy_eV_per_atom": -0.957, "structure_is_by_analogy": true}, {"formula": "WCl3", "space_group": "R-3", "share_of_atoms": 0.4, "formation_energy_eV_per_atom": -1.085}], "energy_above_that_mixture_meV_per_atom": 31}, "measured": ["Measured on WCl4 (C2/m): density 4.62 g/cm³ (288 to 298 K).", "Measured on WCl4 (C2/m): formation enthalpy -448 kJ/mol (298 K).", "Measured on WCl4 (rhombohedral): formation enthalpy -443.5 kJ/mol (298 K).", "Measured on WCl4 (C2/m): formation enthalpy -443 kJ/mol, or -0.918 eV/atom (298 K)."], "notes_on_the_results": {"notes": ["The crystal's relaxation began in space group C2/m with 10 atoms in the primitive cell, and didn't keep that symmetry.", "Through its 6 Cl, W shares edges with 2 W.", "The strongest bonds, judged by their lengths, form chains, and the shortest contact between those is Cl–Cl at 3.52 Å.", "Another structure of this formula, one built by analogy with a form of MoCl₄, in space group P2/c, lies 29 meV per atom below the crystal. That structure has a formation energy of −1.006 eV per atom and 25.2 Å³ per atom, and is listed with 30 atoms in its primitive cell. On its own mesh of k-points, that structure's gap is 1.1 eV in r²SCAN+U+rVV10 (a full calculation may find another magnetic order, and a gap that differs by about 1 eV).", "Occupations of the d shells' natural orbitals, out of 1 for each spin, with U = 3 eV on W: W, majority 0.98 × 2, 0.43, 0.34, 0.32 and minority 0.38, 0.31, 0.22, 0.18, 0.09.", "The electrons with a U may settle in several states, and this is the lowest that a search found in this cell. The orbitals with a U have less symmetry than the starting structure, and the atoms were free to follow.", "A U works against bonds between atoms of Mo or W, and favours moments in their place. In our tests the U stretched the Mo–Mo pairs of four halides 0.6 to 0.7 Å beyond their measured lengths, which r²SCAN alone missed by 0.2 to 0.3. It stretched two other crystals' by 0.2, and left several as they were. In this crystal, atoms of Mo or W have moments, and their polyhedra share edges or faces. Not all such neighbours really bond. But if these do, their moments, their couplings and the gap may be false, and a form with shorter bonds may be more stable.", "The gap in r²SCAN+U+rVV10 may be too narrow, but a U on Mo or W can also open a gap in a crystal that is really a metal."]}, "run_times": {"relaxation_and_ground_state": ["r²SCAN+U+rVV10 single point, 12 runs (10 atoms): from 9 s (45 k-points, light settings) to 74 s (72 k-points, spin-polarised, light settings) on 4 vCPUs (AMD EPYC), summing to 4.7 min.", "r²SCAN+U+rVV10 single point, 38 runs (spin-polarised): from 8 s (10 atoms, 4×4×4 k-mesh, light settings) to 38 s (20 atoms, 48 k-points, light settings) on 16 vCPUs (AMD EPYC), summing to 10 min.", "r²SCAN+U+rVV10 search for the lowest filling of the orbitals, 4 runs (spin-polarised, light settings): from 2.9 min (10 atoms, 18 k-points) to 5.8 min (20 atoms, 8 k-points) on 4 vCPUs (AMD EPYC), summing to 16 min.", "r²SCAN+U+rVV10 single point, 3 runs (10 atoms, 45 k-points, spin-polarised): 40 to 80 s each on 4 vCPUs (AMD EPYC), summing to 3.1 min.", "r²SCAN+U+rVV10 single point, 5 runs (spin-polarised, light settings): from 13 s (10 atoms, 100 k-points) to 24 s (20 atoms, 64 k-points) on 16 vCPUs (AMD EPYC), summing to 91 s.", "r²SCAN+U+rVV10 relaxation, 24 runs: from 12 s (10 atoms, 100 k-points, spin-polarised, 2 steps) to 72 s (20 atoms, 24 k-points, spin-polarised, 12 steps) on 16 vCPUs (AMD EPYC), summing to 13 min.", "r²SCAN+U+rVV10 single point with band energies, 3 runs (20 atoms, spin-polarised): from 12 s (12 k-points, bands at 12 k-points) to 41 s (90 k-points, bands at 104 k-points) on 16 vCPUs (AMD EPYC), summing to 86 s.", "r²SCAN+U+rVV10+SOC single point with band energies (20 atoms, 12 k-points, bands at 12 k-points): 2.6 min on 16 vCPUs (AMD EPYC).", "Together these used 9.5 vCPU-hours."]}}